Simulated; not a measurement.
{"title": "Selective deposition: binding and first reactions of SiMe₂(NMe₂)₂ [bis(dimethylamino)dimethylsilane] on bare Ru(0001)", "notation": "A star marks what is bound to the surface. Me is methyl and NMe₂ is dimethylamido.", "series": [{"series": "Selective deposition: SiMe₂(NMe₂)₂ [bis(dimethylamino)dimethylsilane] on each surface", "what_changes": "the surface"}, {"series": "Selective deposition: each inhibitor on bare Ru(0001)", "what_changes": "the inhibitor"}], "method": {"slab": "The slab was cut from the bulk crystal, with 4 atomic layers. The lowest 2 are held at the bulk's places. For this record DFT relaxed all but the 32 held atoms of the slab's 64 (Ru₆₄), in a periodic cell of 10.79 by 10.79 Å at 120° (1.01 nm²) that is 27.5 Å high.", "dft": "Plane-wave PAW DFT, with a cutoff of 510 eV (around which the plane waves fade out), a 3×3 mesh of k-points shifted from Γ by 0.5 and 0.5 of a step, Gaussian smearing of 0.2 eV and a dipole correction. Each gas is one molecule in a box, at the same cutoff. Structures were converged on r²SCAN+rVV10's own forces, to 0.03 eV/Å unless a doubt says otherwise, by our optimiser, in which a learned potential only chooses the next point. Each energy is then a single point with a search for lower electronic states, magnetic ones included. The values in optB88-vdW, rev-vdW-DF2 and RPBE are such single points on r²SCAN+rVV10's structures, and not those methods' own minima or saddles. RPBE has no dispersion term, so can put a state that dispersion binds, as it does a large adsorbed molecule, far too high.", "search_for_poses": "Poses of the whole molecule were proposed by the learned potential PET-MAD-S 1.6.0 and another learned potential, from 240 starts and by brief heating. DFT relaxed 4 of the lowest. The bound state is the lowest that stayed whole, of those and of the reactions' own starts, and a lower one may exist.", "search_for_reactions": "The sorts of reaction were chosen by rule, from the molecule's groups and the face's sites. Each was searched with the potential PET-MAD (PET-MAD-S 1.6, learned from r²SCAN without spin), with D3(BJ) added, from many docked starts at a few sites of each kind and from the lowest poses, by climbing from half-made bonds and by driving them. DFT followed the likeliest paths of the likeliest sorts, going by their tops and by how firmly their products are held. A product is its own path's, and a lower one may lie at another site. A saddle has a negative curvature in DFT, and was followed down on both sides. No barrier was searched for between the gas, the bound state and a path's own start. A lower path, or another reaction altogether, may exist.", "warnings": "The optimiser's points go through the program's interface for dynamics, which can warn of a trajectory's energy whenever the search jumps to an unrelated structure. A real change of electronic state at a given structure shows against its single point, and is then listed as a doubt.", "states": "All of these are r²SCAN+rVV10's, unless a key names another method. An atom's number is its place in the cell, and a bonded neighbour is any atom within about 1.3 times the sum of the covalent radii, which at a saddle can be a mere contact. Energies count from the surface before the step, with any arriving gas far away. An imaginary wavenumber is from DFT's curvature along a direction that the optimiser's model gave, so its size is a lower limit. Where a molecule has no bound empty level, its LUMO is a state of its box. A d band's centre is taken from 10 eV below the Fermi level to 5 eV above. The dipole is the whole cell's, and is positive where its positive end is on top. Lists of vibrations hold the other atoms still, and so can give a smaller imaginary one. Positions are those of the molecule and the atoms that hold it, with the vacuum along +z."}, "known_errors": ["This method's transition states missed our check against measurements: r²SCAN+rVV10 put 18 of 19, mostly of small molecules on silicon and metals, lower against the gas than experiments do, and was off by 0.38 eV on average (76% of their mean size, or 3.7 decades in a rate at 250 °C), and rev-vdW-DF2 by 0.30 eV (59%). A second check judged r²SCAN+rVV10's mean errors by pass marks that we fixed beforehand. Its measurements are mostly of small molecules, and its desorptions mostly of weakly bound ones, near 200 K. The 55 free-energy barriers to desorption from metals were 22% off, mostly too high, which passes, but is no better than guessing one value for all (rev-vdW-DF2 was 30% off, mostly too low, and misses). Without Au and Ag r²SCAN+rVV10's error is 32%, which would miss. The 31 on bare oxides and graphite were 18% off, which passes (rev-vdW-DF2 was 29% off, and misses). The 20 prefactors of desorption were 1.5 decades off, mostly too high, which only just passes, but is no better than guessing one value for all. The 16 free-energy barriers to a first reaction on metals were 26% off, mostly too low, which misses (rev-vdW-DF2 was 26% off, mostly too low, and misses). The 14 free-energy barriers to a layer's decomposition on metals were 51% off, mostly too high, which misses, and is no better than guessing one value for all (rev-vdW-DF2 was 50% off, and misses). The worst was four times too high, in a perfect layer that left its fragments no free site, and 3 more layers gave no value. The 10 chances that a precursor reacts at a collision were 4.2 decades off, too high in 8, which misses, and is no better than guessing one value for all (rev-vdW-DF2 was 4.0 decades off, too high in 8, and misses). About half of those references are our estimates from the dose that saturates a face, whereas the calculation is for its best site. The 12 chances that H₂ or CH₄ reacts at a collision with a metal were 1.6 decades off, too high in 12, which passes (rev-vdW-DF2 was 1.0 decades off, too high in 10, and passes). The 43 full layers' densities were 27% off, which misses. On metals the outcome was right for 42 of 43 molecules that react on heating, and 18 of 27 that leave whole, which misses. Another 5 of its slowest cases hadn't ended. No rate was checked for a precursor of Mo, Ru or Hf, on a native oxide, or for any precursor on a layer.", "In r²SCAN+rVV10, 39 bound states moved by 0.02 eV on average (1% of the binding), and by 0.2 eV at most. The tops of 34 fastest reactions moved by 0.11 eV (11% of the barrier): four were lower by 0.1 to 0.5 eV, and three were higher, the worst by 0.8 and 1.2 eV. Once a slower reaction's top fell by 0.5 eV, which made it the fastest. Both searches share their potentials and their rules for sites, so they can miss the same path.", "Outside the rates, energies are electronic ones, extrapolated to no smearing, with no zero-point, thermal or entropy terms and no spin–orbit coupling. They hold for this slab and coverage, and the slab's size wasn't varied for this case.", "The face is one ideal slab, without steps, defects or impurities other than any that its description names, and it carries one such molecule in each cell.", "These are calculated steps on ideal slabs, and no forecast of whether or where a film grows, even where the methods agree. A rule that we built on such steps called 22 of 50 published cases of selective deposition rightly (44%), where always saying “no selectivity” gets 25."], "binding": {"value": {"quantity": "adsorption energy, which is negative where it binds. With its sign turned it's the barrier to desorption, if none lies in the way of adsorption", "eV": {"r²SCAN+rVV10": -2.08, "optB88-vdW": -1.66, "rev-vdW-DF2": -1.63, "RPBE": 0.85}, "agreement": "The slab's 3 methods with dispersion agree on the sign, and span 0.45 eV, or 22% of r²SCAN+rVV10's value. RPBE, without dispersion, has the opposite sign to r²SCAN+rVV10."}, "relaxed_poses_above_the_lowest_in_r²SCAN+rVV10_eV": "0.00, 0.00, 0.57, 0.58. These are the relaxations' own energies, before any search for a lower magnetic state.", "held_by": "2 bonds between its N and the face's Ru", "shortest_distances_Å": {"its N to the face's Ru": 2.3}, "its_most_stretched_bond": "Si–N, by 4%", "states": {"the surface alone": {"bonded_neighbours_Å": {"Ru49": "9 Ru at 2.57 to 2.70", "Ru61": "9 Ru at 2.57 to 2.70"}, "bader_charges_e": {"Ru49": -0.06, "Ru61": -0.06}, "work_function_eV": 5.15, "d_band_centres_from_the_fermi_level_eV": {"Ru49": -1.65, "Ru61": -1.65}, "dipole_e_Å": 0.02}, "the free molecule": {"bonded_neighbours_Å": {"Si65": "N75 1.72, N84 1.72, C66 1.87, C70 1.87", "N75": "C76 1.45, C74 1.45, Si65 1.72", "N84": "C83 1.45, C85 1.45, Si65 1.72"}, "bader_charges_e": {"Si65": 3.08, "N75": -1.53, "N84": -1.53}, "homo_lumo_gap_eV": {"r²SCAN+rVV10": 4.71}}, "the bound molecule": {"bonded_neighbours_Å": {"Ru49": "N75 2.30, 9 Ru at 2.64 to 2.74", "Ru61": "N84 2.31, 9 Ru at 2.63 to 2.74", "Si65": "N84 1.80, N75 1.80, C70 1.85, C66 1.88", "N75": "C74 1.48, C76 1.49, Si65 1.80, Ru49 2.30", "N84": "C83 1.48, C85 1.49, Si65 1.80, Ru61 2.31"}, "bader_charges_e": {"Ru49": 0.08, "Ru61": 0.08, "Si65": 3.03, "N75": -1.42, "N84": -1.42, "sum over the atoms from the gas": 0.05}, "work_function_eV": 3.06, "dipole_e_Å": 1.17}}, "vibrations": {"method": "r²SCAN+rVV10, harmonic, with imaginary wavenumbers written as negative", "moving_atoms": "C6H18N2Si", "zero_point_energy_less_the_reactants_eV": 0.02, "wavenumbers_per_cm": [3119, 3101, 3098, 3092, 3079, 3049, 3037, 3033, 3023, 2996, 2993, 2988, 2986, 2922, 2921, 2900, 2896, 2867, 1492, 1483, 1473, 1471, 1465, 1455, 1451, 1448, 1439, 1433, 1431, 1423, 1419, 1403, 1396, 1380, 1298, 1275, 1224, 1223, 1160, 1156, 1111, 1105, 1093, 1088, 1015, 1011, 908, 900, 831, 814, 784, 743, 710, 669, 664, 594, 468, 443, 415, 398, 370, 363, 352, 348, 292, 279, 268, 260, 254, 252, 226, 214, 193, 189, 160, 125, 91, 69, 52, 51, -31]}, "positions_Å": "Ru49 1.36 0.79 12.40; Ru61 -1.36 0.79 12.40; Si65 0.00 0.23 15.44; C66 0.00 0.79 17.23; H67 -0.89 0.39 17.74; H68 0.87 0.38 17.75; H69 0.00 1.87 17.37; C70 -0.01 -1.62 15.49; H71 -0.01 -2.16 14.53; H72 -0.89 -1.96 16.04; H73 0.87 -1.97 16.04; C74 1.82 2.25 15.16; N75 1.51 0.87 14.70; C76 2.64 0.02 15.15; H77 2.74 2.58 14.65; H78 1.03 2.95 14.90; H79 2.01 2.27 16.24; H80 3.58 0.45 14.76; H81 2.54 -1.00 14.76; H82 2.71 0.00 16.25; C83 -1.81 2.26 15.15; N84 -1.51 0.88 14.70; C85 -2.65 0.05 15.15; H86 -1.01 2.95 14.89; H87 -2.00 2.29 16.23; H88 -2.73 2.60 14.64; H89 -2.56 -0.98 14.77; H90 -3.58 0.47 14.76; H91 -2.72 0.03 16.25"}, "reactions": [{"sort": "scission of one of its C–H bonds", "equation": "SiMe₂(NMe₂)₂ → C₆H₁₇N₂Si* + H*, by C–H scission", "reacting_bonds": {"where_the_path's_search_began": "at a C bonded to three H and one Si, over one Ru atom", "bonds_to_break": ["C70–H71"], "pairs_that_the_search_drew_together": ["H71–Ru64", "C70–Ru64"]}, "outcome": "One saddle was found on the path. The product has a lower form, which a learned potential found and DFT relaxed, and the way to it wasn't calculated. The reaction energy is that form's.", "values": [{"quantity": "barrier, from the bound molecule to the highest saddle", "eV": {"r²SCAN+rVV10": 0.23, "optB88-vdW": 0.39, "rev-vdW-DF2": 0.26, "RPBE": 0.47}, "agreement": "The slab's 3 methods with dispersion span 0.16 eV, or 70% of r²SCAN+rVV10's value."}, {"quantity": "energy of the highest saddle, from the reactants apart", "eV": {"r²SCAN+rVV10": -1.84, "optB88-vdW": -1.27, "rev-vdW-DF2": -1.37, "RPBE": 1.33}, "agreement": "The slab's 3 methods with dispersion agree on the sign, and span 0.57 eV, or 31% of r²SCAN+rVV10's value. RPBE, without dispersion, has the opposite sign to r²SCAN+rVV10."}, {"quantity": "reaction energy with all the products on the surface, from the reactants apart", "eV": {"r²SCAN+rVV10": -2.75, "optB88-vdW": -2.15, "rev-vdW-DF2": -2.23, "RPBE": 0.52}, "agreement": "The slab's 3 methods with dispersion agree on the sign, and span 0.60 eV, or 22% of r²SCAN+rVV10's value. RPBE, without dispersion, has the opposite sign to r²SCAN+rVV10."}], "states": [{"state": "the path's start", "is": "a minimum", "energy_eV": -2.08, "lengths_Å": {"C70–H71": 1.1, "H71–Ru64": 2.28, "C70–Ru64": 3.16}, "bonded_neighbours_Å": {"Ru64": "9 Ru at 2.56 to 2.74", "C70": "H73 1.09, H72 1.09, H71 1.10, Si65 1.85", "H71": "C70 1.10"}, "bader_charges_e": {"Ru64": -0.06, "C70": -0.81, "H71": 0.03, "sum over the atoms from the gas": 0.05}, "work_function_eV": 3.06, "dipole_e_Å": 1.17, "other_bonds_since_the_reactants": "Ru49–N75 and Ru61–N84 formed"}, {"state": "the saddle", "is": "a saddle", "energy_eV": -1.84, "lengths_Å": {"C70–H71": 1.42, "H71–Ru64": 1.71, "C70–Ru64": 2.31}, "imaginary_wavenumber_per_cm": 867, "bonded_neighbours_Å": {"Ru64": "H71 1.71, C70 2.31, 9 Ru at 2.64 to 2.74", "C70": "H73 1.09, H72 1.09, Si65 1.84, Ru64 2.31", "H71": "Ru64 1.71"}, "bader_charges_e": {"Ru64": 0.04, "C70": -0.98, "H71": -0.01, "sum over the atoms from the gas": -0.13}, "work_function_eV": 3.16, "dipole_e_Å": 1.11, "other_bonds_since_the_reactants": "Ru49–N75 and Ru61–N84 formed"}, {"state": "the path's end", "is": "a minimum", "energy_eV": -2.35, "lengths_Å": {"C70–H71": 2.24, "H71–Ru64": 1.91, "C70–Ru64": 2.19}, "bonded_neighbours_Å": {"Ru64": "H71 1.91, C70 2.19, 9 Ru at 2.66 to 2.78", "C70": "H73 1.09, H72 1.09, Si65 1.80, Ru64 2.19", "H71": "Ru63 1.80, Ru59 1.80, Ru64 1.91"}, "bader_charges_e": {"Ru64": 0.17, "C70": -1.06, "H71": -0.23, "sum over the atoms from the gas": -0.46}, "work_function_eV": 3.32, "dipole_e_Å": 1.02, "other_bonds_since_the_reactants": "Ru49–N75, Ru59–H71, Ru61–N84 and Ru63–H71 formed"}, {"state": "the settled product", "bonded_neighbours_Å": {"Ru64": "C70 2.16, 9 Ru at 2.59 to 2.75", "C70": "H73 1.09, H72 1.10, Si65 1.82, Ru64 2.16", "H71": "Ru58 1.86, Ru63 1.92, Ru59 1.92"}, "bader_charges_e": {"Ru64": 0.12, "C70": -1.08, "H71": -0.3}, "work_function_eV": 3.31, "dipole_e_Å": 1.03}], "vibrations_at_its_top": {"method": "r²SCAN+rVV10, harmonic, with imaginary wavenumbers written as negative", "moving_atoms": "C6H18N2Si", "zero_point_energy_less_the_reactants_eV": -0.11, "wavenumbers_per_cm": [3118, 3102, 3098, 3092, 3067, 3024, 3021, 3016, 3013, 3011, 3009, 2992, 2991, 2949, 2946, 2922, 2921, 1654, 1490, 1477, 1477, 1471, 1470, 1449, 1447, 1447, 1444, 1434, 1431, 1425, 1406, 1398, 1382, 1270, 1222, 1222, 1162, 1158, 1111, 1103, 1097, 1091, 1060, 1028, 1016, 1011, 912, 905, 801, 783, 724, 700, 692, 655, 603, 502, 472, 453, 410, 410, 365, 360, 330, 295, 290, 287, 261, 255, 253, 242, 240, 209, 203, 173, 162, 132, 114, 77, 76, 44, -869]}, "positions_Å": {"the saddle": "Ru49 6.77 10.14 12.38; Ru61 4.01 10.14 12.38; Ru64 5.39 7.78 12.40; Si65 5.39 9.30 15.17; C66 5.39 9.41 17.05; H67 4.51 8.90 17.46; H68 6.26 8.89 17.46; H69 5.40 10.43 17.45; C70 5.39 7.52 14.70; H71 5.38 6.59 13.62; H72 4.51 7.05 15.16; H73 6.26 7.05 15.15; C74 7.12 11.47 15.21; N75 6.90 10.12 14.64; C76 8.06 9.31 15.09; H77 8.08 11.85 14.84; H78 6.35 12.17 14.88; H79 7.16 11.43 16.30; H80 8.98 9.77 14.73; H81 8.01 8.29 14.68; H82 8.10 9.26 16.18; C83 3.66 11.47 15.21; N84 3.88 10.12 14.64; C85 2.72 9.31 15.09; H86 4.43 12.17 14.88; H87 3.63 11.43 16.30; H88 2.70 11.85 14.84; H89 2.77 8.29 14.68; H90 1.80 9.77 14.73; H91 2.68 9.26 16.18", "the settled product": "Ru49 6.77 10.14 12.37; Ru58 5.39 3.10 12.32; Ru59 4.02 5.43 12.31; Ru61 4.01 10.14 12.37; Ru63 6.76 5.43 12.31; Ru64 5.39 7.76 12.34; Si65 5.39 9.27 15.17; C66 5.39 9.36 17.05; H67 4.52 8.84 17.45; H68 6.26 8.83 17.45; H69 5.40 10.37 17.47; C70 5.39 7.59 14.49; H71 5.39 4.63 13.39; H72 4.52 7.02 14.83; H73 6.27 7.02 14.82; C74 7.11 11.48 15.20; N75 6.89 10.13 14.63; C76 8.06 9.32 15.08; H77 8.07 11.86 14.83; H78 6.34 12.17 14.87; H79 7.14 11.45 16.29; H80 8.98 9.78 14.71; H81 8.01 8.30 14.70; H82 8.11 9.29 16.18; C83 3.67 11.47 15.20; N84 3.89 10.12 14.64; C85 2.73 9.31 15.08; H86 2.70 11.85 14.85; H87 4.43 12.17 14.87; H88 3.64 11.44 16.30; H89 2.78 8.29 14.70; H90 1.80 9.77 14.71; H91 2.67 9.28 16.18"}}, {"sort": "scission of its Si–NMe₂ bond", "equation": "SiMe₂(NMe₂)₂ → SiMe₂(NMe₂)* + NMe₂*", "reacting_bonds": {"where_the_path's_search_began": "over one Ru atom", "bonds_to_break": ["Si65–N75"], "pairs_that_the_search_drew_together": ["Si65–Ru55", "N75–Ru55"]}, "outcome": "One saddle was found on the path.", "values": [{"quantity": "barrier, from the bound molecule to the highest saddle", "eV": {"r²SCAN+rVV10": 0.61, "optB88-vdW": 0.73, "rev-vdW-DF2": 0.62, "RPBE": 0.85}, "agreement": "The slab's 3 methods with dispersion span 0.12 eV, or 20% of r²SCAN+rVV10's value."}, {"quantity": "energy of the highest saddle, from the reactants apart", "eV": {"r²SCAN+rVV10": -1.46, "optB88-vdW": -0.93, "rev-vdW-DF2": -1.0, "RPBE": 1.7}, "agreement": "The slab's 3 methods with dispersion agree on the sign, and span 0.53 eV, or 36% of r²SCAN+rVV10's value. RPBE, without dispersion, has the opposite sign to r²SCAN+rVV10."}, {"quantity": "reaction energy with all the products on the surface, from the reactants apart", "eV": {"r²SCAN+rVV10": -2.41, "optB88-vdW": -1.83, "rev-vdW-DF2": -1.92, "RPBE": 0.79}, "agreement": "The slab's 3 methods with dispersion agree on the sign, and span 0.58 eV, or 24% of r²SCAN+rVV10's value. RPBE, without dispersion, has the opposite sign to r²SCAN+rVV10."}], "states": [{"state": "the saddle", "is": "a saddle", "energy_eV": -1.46, "lengths_Å": {"Si65–N75": 2.13, "Si65–Ru55": 2.42, "N75–Ru55": 2.18}, "imaginary_wavenumber_per_cm": 232, "bonded_neighbours_Å": {"Ru55": "N75 2.18, Si65 2.42, 9 Ru at 2.66 to 2.80", "Si65": "C70 1.90, C66 1.90, N84 1.92, N75 2.13, Ru55 2.42", "N75": "C76 1.46, C74 1.47, Si65 2.13, Ru55 2.18"}, "bader_charges_e": {"Ru55": -0.14, "Si65": 2.49, "N75": -1.22, "sum over the atoms from the gas": -0.16}, "work_function_eV": 3.62, "dipole_e_Å": 0.86, "other_bonds_since_the_reactants": "Ru60–N84 formed"}, {"state": "the path's end", "is": "a minimum", "energy_eV": -2.41, "lengths_Å": {"Si65–N75": 3.07, "Si65–Ru55": 2.4, "N75–Ru55": 2.2}, "bonded_neighbours_Å": {"Ru55": "N75 2.20, Si65 2.40, 9 Ru at 2.63 to 2.88", "Si65": "N84 1.84, C70 1.90, C66 1.91, Ru55 2.40, Ru56 2.92", "N75": "C76 1.47, C74 1.47, Ru50 2.07, Ru55 2.20"}, "bader_charges_e": {"Ru55": -0.1, "Si65": 2.24, "N75": -1.03, "sum over the atoms from the gas": -0.25}, "work_function_eV": 3.47, "dipole_e_Å": 0.94, "other_bonds_since_the_reactants": "Ru50–N75, Ru56–Si65 and Ru60–N84 formed"}]}], "rates": {"about": "Rates are by transition-state theory, from each named method's energies on r²SCAN+rVV10's structures, with a value for each temperature. The spread is the range of the methods' logarithms. rev-vdW-DF2 and optB88-vdW are close kin, so their agreement shows little. Gases are ideal, with their translation, rigid rotation, symmetry number and spin. Calculated vibrations are r²SCAN+rVV10's harmonic ones, of the whole molecule and of the surface's light atoms that it engages. A small imaginary one counts as real, and any under 50 cm⁻¹ is raised to that. Estimated vibrations come from a rule of ours, which turns a gas's rigid motions into soft vibrations and is fitted to calculated ones, so their prefactors are only typical ones. On 919 calculated states, most of them outside that fit, it misses the free energy's thermal part by 12% on average (about 13-fold in a rate at 280 °C), and by far more with bulky ligands, so it's shifted to match a like calculated state where there is one. Every site is taken to cover 0.2 nm², to match the calculated one, to ignore its neighbours and to trap each molecule that strikes it while it's empty. Desorption follows from that by detailed balance. “At once” marks a constant over kT/h, about 10¹³ s⁻¹, where this theory fails and no spread is given. A reaction's rate is how fast an unreacted site is converted for good, if that were its only reaction. A product can fall back until its by-product leaves, or until a further step uses it up, which is assumed to take a second. Only the time that a site spends unreacted is counted, so a rate can exceed that step's. An H atom that splits off an arriving molecule on a metal is assumed not to return. The rate includes the wait for a molecule, so it can't exceed the collisions, and methods that all reach that limit may still differ on the barrier. Tunnelling, other conformers and a weakly bound molecule's free gliding are left out, so the spread isn't the whole error. These are single steps on an ideal face, and not rates of growth.", "celsius": [150, 250, 350, 450], "gas_pressure_Pa": 10, "log10_collisions_with_a_site_per_second": [4.3, 4.3, 4.2, 4.2], "the_whole_molecule": {"vibrations": "calculated", "entropy_of_adsorption_J_per_mol_K_at_250_C_and_1_bar": -239, "desorption": {"log10_prefactor_per_second_at_250_C": 20.5, "arrhenius_activation_energy_eV_at_250_C": {"r²SCAN+rVV10": 2.03, "rev-vdW-DF2": 1.58, "optB88-vdW": 1.61}, "log10_rate_constant_per_second": {"r²SCAN+rVV10": [-3.6, 1.0, 4.1, 6.4], "rev-vdW-DF2": [1.7, 5.3, 7.8, 9.5], "optB88-vdW": [1.4, 5.0, 7.5, 9.3], "spread": [5.3, 4.3, 3.7, 3.1]}}, "log10_share_of_sites_taken_if_it_did_not_react": {"r²SCAN+rVV10": [0.0, 0.0, -0.3, -2.2], "rev-vdW-DF2": [0.0, -1.1, -3.5, -5.3], "optB88-vdW": [0.0, -0.8, -3.3, -5.1], "spread": [0.0, 1.1, 3.2, 3.1]}}, "reactions": [{"equation": "SiMe₂(NMe₂)₂ → C₆H₁₇N₂Si* + H*, by C–H scission", "note": "By r²SCAN+rVV10 at 450 °C its H could return within a second, so its rate holds only if that H is carried off.", "vibrations": "calculated", "over_its_transition_state_from_the_bound_molecule": {"log10_prefactor_per_second_at_250_C": 12.3, "arrhenius_activation_energy_eV_at_250_C": {"r²SCAN+rVV10": 0.12, "rev-vdW-DF2": 0.14, "optB88-vdW": 0.27}, "log10_rate_constant_per_second": {"r²SCAN+rVV10": [10.9, 11.1, 11.3, 11.4], "rev-vdW-DF2": [10.6, 10.9, 11.1, 11.3], "optB88-vdW": [9.0, 9.6, 10.1, 10.4], "spread": [1.9, 1.5, 1.2, 1.0]}}, "log10_reverse_rate_constant_per_second": {"r²SCAN+rVV10": [2.4, 4.5, 6.0, 7.0], "rev-vdW-DF2": [3.0, 5.0, 6.3, 7.3], "optB88-vdW": [2.7, 4.8, 6.2, 7.2], "spread": [0.6, 0.5, 0.3, 0.3]}, "log10_chance_that_a_colliding_molecule_reacts_before_it_leaves": {"r²SCAN+rVV10": [0.0, 0.0, 0.0, 0.0], "rev-vdW-DF2": [0.0, 0.0, 0.0, 0.0], "optB88-vdW": [0.0, 0.0, 0.0, 0.0], "spread": [0.0, 0.0, 0.0, 0.0]}, "log10_rate_per_site_per_second_if_it_were_the_only_reaction": {"r²SCAN+rVV10": [4.3, 4.3, 4.2, 4.2], "rev-vdW-DF2": [4.3, 4.3, 4.2, 4.2], "optB88-vdW": [4.3, 4.3, 4.2, 4.2], "spread": [0.0, 0.0, 0.0, 0.0]}}, {"equation": "SiMe₂(NMe₂)₂ → SiMe₂(NMe₂)* + NMe₂*", "note": "By r²SCAN+rVV10 at 150 °C its product mostly falls back, so its rate rests on the assumed further step, and would be higher if that is quicker, as when its parts move apart on the metal or one of them desorbs.", "vibrations": "calculated and estimated", "over_its_transition_state_from_the_bound_molecule": {"log10_prefactor_per_second_at_250_C": 12.3, "log10_rate_constant_per_second": {"r²SCAN+rVV10": [5.7, 6.9, 7.8, 8.4], "rev-vdW-DF2": [5.5, 6.8, 7.7, 8.3], "optB88-vdW": [4.3, 5.8, 6.8, 7.6], "spread": [1.4, 1.1, 1.0, 0.8]}}, "log10_rate_per_site_per_second_if_it_were_the_only_reaction": {"r²SCAN+rVV10": [3.7, 2.9, 2.0, -0.4], "rev-vdW-DF2": [3.3, 1.4, -1.6, -3.8], "optB88-vdW": [2.0, 0.5, -2.3, -4.4], "spread": [1.7, 2.4, 4.3, 4.0]}}]}, "run_times": ["placing of the adsorbate's starts, by geometry alone: 3 s on 4 vCPUs (AMD EPYC).", "relaxations with a learned potential, and not DFT, 2 runs (91 atoms): 3 to 38 s each on one shared H100.", "anneals by molecular dynamics, and relaxations with a learned potential, and not DFT, 3 runs (91 atoms): 43 to 64 s each on one shared H100.", "search for poses with the learned potential PET-MAD-S 1.6.0 and D3 (91 atoms): 945 s on 16 vCPUs (Intel Xeon).", "r²SCAN+rVV10 relaxation, with the learned potential PET-MAD choosing the steps, 7 runs (64 to 91 atoms): 88 to 499 s each on 16 vCPUs (AMD EPYC).", "r²SCAN+rVV10 single point, with a search for lower electronic states, 10 runs (64 to 91 atoms): 570 to 1,083 s each on 16 vCPUs (AMD EPYC, Intel Xeon).", "r²SCAN+rVV10 relaxation of a molecule in the DFT code, with the learned potential PET-MAD choosing the steps (27 atoms): 34 s on 8 vCPUs (AMD EPYC).", "r²SCAN+rVV10 single point of a molecule in the DFT code, with a search for lower electronic states (27 atoms): 32 s on 8 vCPUs (AMD EPYC).", "search for the step's paths with the learned potential PET-MAD and D3(BJ), 2 runs (91 atoms): 1,296 to 2,514 s each on 16 vCPUs (AMD EPYC, Intel Xeon).", "r²SCAN+rVV10 search for saddles and their ends in the DFT code, with the learned potential PET-MAD choosing the steps, 2 runs (91 atoms): 1,430 to 2,108 s each on 16 vCPUs (AMD EPYC).", "rev-vdW-DF2 single point, with a search for lower electronic states, 3 runs (64 to 91 atoms): 237 to 366 s each on 16 vCPUs (AMD EPYC).", "optB88-vdW single point, with a search for lower electronic states, 3 runs (64 to 91 atoms): 221 to 390 s each on 16 vCPUs (AMD EPYC).", "RPBE single point, with a search for lower electronic states, 3 runs (64 to 91 atoms): 198 to 308 s each on 16 vCPUs (AMD EPYC).", "rev-vdW-DF2 single point of a molecule in the DFT code, with a search for lower electronic states (27 atoms): 26 s on 8 vCPUs (AMD EPYC).", "optB88-vdW single point of a molecule in the DFT code, with a search for lower electronic states (27 atoms): 21 s on 8 vCPUs (AMD EPYC).", "RPBE single point of a molecule in the DFT code, with a search for lower electronic states (27 atoms): 14 s on 8 vCPUs (AMD EPYC).", "rev-vdW-DF2 single points on 3 structures in the DFT code, with a search for lower electronic states, 2 runs (91 atoms): 1,051 to 3,132 s each on 16 vCPUs (AMD EPYC, Intel Xeon).", "optB88-vdW single points on 3 structures in the DFT code, with a search for lower electronic states, 2 runs (91 atoms): 808 to 2,060 s each on 16 vCPUs (AMD EPYC, Intel Xeon).", "RPBE single points on 3 structures in the DFT code, with a search for lower electronic states, 2 runs (91 atoms): 808 to 941 s each on 16 vCPUs (AMD EPYC).", "r²SCAN+rVV10 force constants by finite differences in the DFT code, 6 runs (91 atoms): 3,128 to 3,975 s each on 16 vCPUs (AMD EPYC).", "r²SCAN+rVV10 force constants by finite differences in the DFT code (27 atoms): 1,306 s on 8 vCPUs (AMD EPYC)."]}